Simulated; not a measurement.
{"formula": "Hf5PdSb3", "space_group": "P6_3/mcm", "property": "electric field gradients and quadrupole couplings", "method": {"name": "r²SCAN", "program": "our DFT code", "known_error": "In our tests on 74 crystals, 83 quadrupole couplings of various elements lay typically 10% from the measured ones, and within 25% four times in five, though small ones can be far off."}, "notes": ["The gradients are for atoms at rest. Vzz is the tensor's principal value of largest size. A coupling is the size of eQVzz/h, for the isotope's tabulated quadrupole moment Q (Stone, IAEA, INDC(NDS)-0833, 2021). A site's number counts its element's sites in the structure's order.", "Spin–orbit coupling is left out, which can move the gradients at and beside Hf and Sb. In our tests it moved some heavy elements' by next to nothing, and Bi's in Bi₂Se₃ by over half.", "The gradient at Pd is what is left of large parts that cancel. In our repeats of gradients over 0.3 × 10²¹ V/m² that passed our other checks, our DFT code's and VASP's sizes differed by over a quarter at 3 of 36 sites of Pd and 12 of 55 of Pt."], "caution": "Some of these results are doubtful; see the notes after them.", "structure": {"cell": {"a": 8.621, "c": 5.737}, "sites": [["Hf", "4d", "1/3", "2/3", 0], ["Hf", "6g", 0.2724, 0, 0.25], ["Pd", "2b", 0, 0, 0], ["Sb", "6g", 0.6164, 0, 0.25]], "relaxed_in": "r²SCAN", "starting_structure": "a guess, made by putting other elements into another crystal's structure, and relaxing or resizing it with learned potentials"}, "values": {"sites": {"Hf1": {"Vzz_1e21_V_per_m2": -7.33, "asymmetry": 0.0, "isotope": "177Hf", "quadrupole_coupling_size_MHz": 597, "highest_NQR_line_MHz": 128}, "Hf2": {"Vzz_1e21_V_per_m2": -8.57, "asymmetry": 0.16, "isotope": "177Hf", "quadrupole_coupling_size_MHz": 698, "highest_NQR_line_MHz": 149}, "Pd": {"Vzz_1e21_V_per_m2": -0.07, "asymmetry": 0.0, "isotope": "105Pd", "quadrupole_coupling_size_MHz": 1.19, "highest_NQR_line_MHz": 0.357}, "Sb": {"Vzz_1e21_V_per_m2": -1.79, "asymmetry": 0.46, "Vzz_axis": "at right angles to c (towards a neighbouring Hf)", "isotope": "121Sb", "quadrupole_coupling_size_MHz": 23.5, "highest_NQR_line_MHz": 6.78}}}, "ground_state": {"method": "r²SCAN", "program": "our DFT code", "energy_above_hull_meV_per_atom": 10, "magnetic_order": "none"}, "notes_on_the_results": {"notes": ["At Sb, a coarser mesh of k-points changes the gradient by 6%.", "By Löwdin's projections, Sb's p orbital along the axis of Vzz holds 1.22 electrons, and the two across it 1.20 each on average. These counts move charge from anions to cations, so they compare only between sites with like neighbours, and to about 0.03 electron. In our tests an imbalance of under 0.2 electron followed the gradient poorly.", "At Hf1, Hf2 and Pd, a coarser mesh of k-points may change the gradient by up to a quarter, or by 0.04 × 10²¹ V/m² where it is small."]}, "run_times": {"this_property": ["Our DFT code, r²SCAN single point with electric field gradients, 2 runs (18 atoms): 11 s (324 k-points) and 48 s (704 k-points) on 16 vCPUs.", "Our DFT code, r²SCAN single point (18 atoms, 324 k-points): 43 s on 16 vCPUs (Intel Xeon).", "Together these used 27 vCPU-minutes."]}}